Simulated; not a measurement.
{"formula": "Rb3K3ZnF8", "space_group": "R-3m", "property": "refractive index and optical absorption", "method": {"name": "r²SCAN by independent particles, moved to HSE06's gap, without excitons, local fields, phonons or spin–orbit coupling", "program": "dft", "known_error": "In our tests on 54 crystals with direct gaps over 1.2 eV, it missed the refractive index measured below the gap by 3% on average, while Abbe numbers were about a quarter too high, and absorption near the edge was often only half the measured."}, "notes": ["The onsets rest on HSE06's gap, which is too narrow in such halides, and leave out excitons, which lower a real edge and so take back part of that error. In our tests on five, that gap lay from 1.5 eV under the measured edge of absorption to 0.3 above it.", "The remaining notes are on the crystal's structure and ground state.", "The gap of a halide in r²SCAN is typically 25 to 35% too narrow, by our tests."], "structure": {"cell": {"a": 7.464, "c": 18.934}, "sites": [["Rb", "9d", 0.5, 0, 0.5], ["K", "9e", 0.5, 0, 0], ["Zn", "3a", 0, 0, 0], ["F", "6c", 0, 0, 0.2557], ["F", "18h", 0.1325, 0.8675, 0.0625]], "relaxed_in": "r²SCAN", "starting_structure": "a calculated one from the Alexandria database"}, "values": {"refractive_index_at_long_wavelengths": 1.4, "electronic_permittivity": 1.95, "refractive_index_at_589_nm": 1.4, "birefringence_at_long_wavelengths": 0.0, "birefringence_at_589_nm": 0.001, "abbe_number": 95, "onset_of_direct_absorption_at_1_per_μm_eV": 7.34, "onset_above_band_gap_eV": 0.85, "onset_of_direct_absorption_at_10_per_μm_eV": 9.43, "direct_absorption_at_589_nm_per_μm": 0, "efficiency_of_an_ideal_solar_cell_0.5_μm_thick_by_direct_absorption_percent": 0.0}, "ground_state": {"method": "r²SCAN", "program": "dft", "energy_above_hull_meV_per_atom": 42, "magnetic_order": "none"}, "notes_on_the_results": {"notes": ["Every transition is moved up by 1.48 eV, which makes the least direct gap 6.54 eV, as in HSE06. The band gap in HSE06 is 6.49 eV, and without phonons nothing is absorbed between the two.", "The transition across r²SCAN's least direct gap, at Γ, is forbidden or nearly so: its Kane energy 2|p|²/m is under 0.01 eV. The first transition at that point whose mean Kane energy is 1 eV or more lies 0.86 eV higher.", "Direct absorption that is under 1 per μm, but can still matter in a thick piece, begins at the least direct gap of 6.54 eV.", "The polarisations' onsets lie close together: their spread, from where one reaches 1 per μm to where all do, is 0.04 eV.", "Up to 14 eV, the mean ε₂, smoothed by 0.1 eV, has 5 peaks, of which the lowest in energy and the most prominent are 0.30 at 7.9 eV, 0.89 at 10.9 eV, 1.4 at 11.9 eV and 1.4 at 12.7 eV."]}, "run_times": {"this_property": ["HSE06 single point with band energies (15 atoms, 16 k-points, bands at 3 k-points): 10 s on 16 vCPUs (AMD EPYC).", "r²SCAN single point with independent-particle optics (15 atoms, 4×4×4 k-mesh, 120 bands, k·p interpolation between the k-points): 87 s on 4 vCPUs (Intel Xeon).", "r²SCAN single point with independent-particle optics (15 atoms, 4×4×4 k-mesh, 1 k-point for the optics, 35 empty bands): 21 s on 4 vCPUs (Intel Xeon).", "Together these used 9.9 vCPU-minutes."]}}